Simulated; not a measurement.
{"step": "BH2Cl* → BH2* + Cl*", "face": "Cu(111)", "about": "Part of a network of reactions for the thermal atomic layer deposition of Cu on itself. The slab was cut from the crystal at rev-vdW-DF2's lattice (a = 3.608 Å), and is 6.2 Å thick, with its lowest 50% of atoms held. In rev-vdW-DF2's tests of this slab with Cl, CO and an adatom, a finer k-mesh than the energies' moved an energy of adsorption by up to 0.02 eV (1.4%), a wider cell (where the site was the same) by 0.03 eV (2.2%), and more held layers by 0.04 eV (3.0%), where the percentages are of those energies' mean size.", "method": "Plane-wave PAW DFT in our DFT code. rev-vdW-DF2 made the structures and vibrations, from starts that learned potentials proposed, and r²SCAN+rVV10, optB88-vdW and RPBE are single points on those structures. optB88-vdW is close kin to rev-vdW-DF2, so their agreement shows little, and RPBE has no dispersion, so it binds large fragments too weakly. A star marks what is adsorbed. Each fragment is alone in its cell on a clean face, where a film that grows is crowded and rough. Energies are electronic, with no zero-point energy unless they say so. The slab is Cu64, with its lowest 32 atoms held, in a cell of 0.90 nm² by 22.5 Å, with a dipole correction. Its k-mesh is 2×2 shifted for structures and 4×4 shifted for energies, which are extrapolated from a Gaussian smearing of 0.2 eV. Each energy had a search for lower electronic states. rev-vdW-DF2's also tested for a magnet, and the other methods have spin only where it found one. Wavenumbers are with the slab held still, so by the reduced mass the stretch of a bond to one of its atoms is too low, by up to about half where that atom is much the lighter. Reactants and products are each at their lowest found, and apart, from runs that aren't among those timed here. Free molecules and solids were relaxed in rev-vdW-DF2 too, in cells and meshes of their own, and each method has one cutoff for them and the slab. Atoms count as bonded within 1.22 times the sum of their covalent radii plus 0.1 Å, and hollows of different stacking aren't told apart.", "search": "The learned potential PET-MAD began 18 scans and 40 guesses with the bonds half made, and refined the lowest, which it also tried at 24 other places. Another learned potential climbed from 32 copies of the lowest tops. DFT tried 3 of the lowest paths, and a lower one may exist. Moves between sites and conformers are taken to be faster than the step. One calculator jumped between all these structures, which is the likely cause of any warning on its trajectory's energy.", "known_errors": ["Against 15 barriers of small molecules on Ru, Rh, Ir and NiAl, derived from measurements (three are those of functionals that match molecular beams, one of them RPBE), the mean absolute error was 0.41 eV (46% of the mean size) in rev-vdW-DF2, 0.50 (55%) in r²SCAN+rVV10, 0.35 (39%) in optB88-vdW and 0.16 (18%) in RPBE. On average rev-vdW-DF2 put the 7 from the gas 0.56 eV (77%) too low, the 5 splittings on the surface 0.29 eV (31%) too low and the 3 recombinations 0.28 eV (22%) too high. In rev-vdW-DF2, 29 differences between them of over 0.2 eV (0.87 on average) were 58% off, and 86% had the right sign. So rev-vdW-DF2 missed our pass mark (0.2 eV and 25%, with differences under 50% off and 85% right in sign). RPBE met it. Trends between faces are barely tested. No measured case had a halogen, a precursor or a large ligand, or was on Mo or a silicide.", "A random 162 steps were searched again on PET-MAD alone, about three times as hard and from another seed. In rev-vdW-DF2 its top was over 0.1 eV lower (about 14% of a typical barrier) in 24, and that much higher in 11. Only 10 of the lower ones were converged saddles that lead to the products, and those were at most 0.5 eV lower.", "As a test of the program alone, VASP made r²SCAN+rVV10 single points on the same structures for 1099 steps of smaller fragments without spin. Its barriers differed from our DFT code's by a mean 0.004 eV (0.6% of their mean size), and by at most 0.03."], "outcome": "The top is a saddle that was converged on DFT's forces, with a negative curvature along its mode. DFT relaxations from its two sides gave the structures before and after it. Those could stop at 0.05 eV/Å, so either may be a shelf and no true minimum.", "top_above_the_reactants_eV": {"rev-vdW-DF2": 0.3, "r²SCAN+rVV10": 0.26, "optB88-vdW": 0.29, "RPBE": 0.37, "range": "0.11 eV, 36% of their mean size (0.04 eV without RPBE)"}, "top_above_the_free_molecule_eV": {"rev-vdW-DF2": -0.71, "r²SCAN+rVV10": -1.13, "optB88-vdW": -0.62, "RPBE": 0.11, "range": "1.24 eV, 193% of their mean size (0.51 eV without RPBE)", "signs": "differ, but only by RPBE's"}, "reaction_energy_eV": {"rev-vdW-DF2": 0.09, "r²SCAN+rVV10": -0.05, "optB88-vdW": 0.09, "RPBE": 0.16, "range": "0.21 eV, of values near zero (0.14 eV without RPBE)", "signs": "differ"}, "rates": {"about": "By transition-state theory, at kT/h over the highest in free energy of the top and the two sides, with no tunnelling, diffusion or count of equivalent paths. Where two fragments meet, a constant is per site, and is to be multiplied by both coverages. The adsorbate's atoms vibrate harmonically on a rigid slab, with imaginary modes and those under 50 cm⁻¹ raised to that, which understates the entropy of what is loosely bound.", "°C": [200, 300, 400], "forward": {"rev-vdW-DF2_zero_point_change_to_the_top_eV": -0.03, "rev-vdW-DF2_prefactor_over_the_top_at_300_°C_per_s": "5.1e+12", "log10_rate_constant_per_s": {"rev-vdW-DF2": [9.8, 10.3, 10.7], "r²SCAN+rVV10": [10.2, 10.7, 11.0], "optB88-vdW": [9.9, 10.4, 10.8], "RPBE": [9.1, 9.7, 10.2], "range": [1.1, 1.0, 0.8], "range_without_RPBE": [0.4, 0.4, 0.3]}}, "backward": {"rev-vdW-DF2_zero_point_change_to_the_top_eV": 0.02, "rev-vdW-DF2_prefactor_over_the_top_at_300_°C_per_s": "3.5e+12", "log10_rate_constant_per_s": {"rev-vdW-DF2": [10.1, 10.5, 10.8], "r²SCAN+rVV10": [9.1, 9.7, 10.1], "optB88-vdW": [10.2, 10.6, 10.9], "RPBE": [10.1, 10.5, 10.8], "range": [1.1, 0.9, 0.8], "range_without_RPBE": [1.1, 0.9, 0.8]}}, "from_the_gas": {"about": "Of an ideal gas that is trapped at every collision, and then either leaves or takes this step, on 15 sites a nm².", "collisions_per_site_and_s_at_10_Pa": [12000.0, 11000.0, 9700.0], "log10_chance_per_collision": {"rev-vdW-DF2": [0.0, 0.0, 0.0], "r²SCAN+rVV10": [0.0, 0.0, 0.0], "optB88-vdW": [0.0, 0.0, -0.1], "RPBE": [-5.3, -5.0, -4.7], "range": [5.3, 5.0, 4.7], "range_without_RPBE": [0.0, 0.0, 0.1]}}}, "in_rev-vdW-DF2": {"apart": {"BH2Cl*": "B to 3 Cu; Cl to 1 Cu", "BH2*": "B to 3 Cu; H to 1 Cu", "Cl*": "Cl to 3 Cu"}, "along_the_path": {"before": {"eV_against_the_top_on_the_structures_mesh": -0.33, "parting_B1–Cl4_Å": 1.85, "bonded": "B to 3 Cu; H to 1 Cu (×2); Cl to 1 Cu"}, "top": {"eV_against_the_top_on_the_structures_mesh": 0.0, "parting_B1–Cl4_Å": 2.4, "bonded": "B to 3 Cu; H to 1 Cu; Cl to 3 Cu"}, "after": {"eV_against_the_top_on_the_structures_mesh": -0.22, "parting_B1–Cl4_Å": 3.95, "bonded": "B to 3 Cu; H to 1 Cu; Cl to 3 Cu"}}, "at_the_top": {"bonds_to_the_slab_Å": {"B1–Cu(s)": [2.08, 2.17, 2.19], "H2–Cu(s)": [1.79], "Cl4–Cu(s)": [2.39, 2.51, 2.61]}, "own_bonds_Å": {"B1–H2": 1.25, "B1–H3": 1.2}, "bader_charge_e": -0.56, "bader_charges_e": {"B1": 0.97, "H2": -0.51, "H3": -0.54, "Cl4": -0.48}, "work_function_eV": {"clean": 5.02, "with_it": 5.07}, "d_band_centre_of_the_bonded_atoms_when_clean_eV": -2.44, "largest_move_of_a_slab_atom_Å": 0.09, "wavenumbers_cm-1": "164i 70 127 201 272 390 508 635 772 1141 2128 2564", "structure_Å": "B1 0.00 0.00 1.60; H2 -1.05 -0.65 1.83; H3 0.37 0.64 2.54; Cl4 1.29 -1.97 2.02; Cu(s) -1.21 -0.67 0.05; Cu(s) 1.41 -0.62 0.05; Cu(s) 0.14 1.52 0.06; Cu(s) 0.12 -2.95 0.02; Cu(s) 2.70 -2.90 0.02"}}, "notes": ["No barrier was sought between the gas and its adsorbed state."], "run_times": ["a search for a fragment's poses with the learned potential PET-MAD (68 atoms): 100 s on 16 vCPUs (Intel Xeon).", "a search for a step's saddles with the learned potential PET-MAD (68 atoms): 269 s on 16 vCPUs (AMD EPYC).", "rev-vdW-DF2 search for a saddle and its ends in our DFT code, with the learned potential PET-MAD choosing the steps (68 atoms): 1,138 s on 16 vCPUs (Intel Xeon).", "rev-vdW-DF2 relaxation of a slab in our DFT code (64 atoms): 33 s on 16 vCPUs (AMD EPYC).", "rev-vdW-DF2 single point on a slab in our DFT code, with a search for lower electronic states, 3 runs (64 to 68 atoms): 61 to 339 s each on 16 vCPUs (AMD EPYC, Intel Xeon).", "r²SCAN+rVV10 single point on a slab in our DFT code, with a search for lower electronic states, 2 runs (64 to 68 atoms): 156 to 241 s each on 16 vCPUs (AMD EPYC).", "optB88-vdW single point on a slab in our DFT code, with a search for lower electronic states, 2 runs (64 to 68 atoms): 51 to 119 s each on 16 vCPUs (AMD EPYC, Intel Xeon).", "RPBE single point on a slab in our DFT code, with a search for lower electronic states, 2 runs (64 to 68 atoms): 42 to 49 s each on 16 vCPUs (AMD EPYC).", "searches for saddles and their ends with a learned potential, and not DFT (68 atoms): 18 s on one shared H100.", "rev-vdW-DF2 force constants of an adsorbate by finite differences in our DFT code (68 atoms): 311 s on 16 vCPUs (AMD EPYC)."]}